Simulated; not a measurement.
{"formula": "SrLaBi", "space_group": "I4/mmm", "property": "magnetic moments under pressure", "method": {"name": "r²SCAN+rVV10, from cells of slightly less and more volume with the shape and atoms relaxed, at 0 K", "program": "dft", "known_error": "In our tests of r²SCAN on three strongly magnetic metals, the net moment's fall with pressure was within 12% of the measured one in two of them, but three times too small in YFe₂, and in 29 crystals whose d ln m/d ln V was 1 or more, another meta-GGA found no magnetic order in half, and typically differed by a factor of two in the rest."}, "notes": ["The values leave out spin–orbit coupling."], "caution": "The crystal's structure or ground state is in some doubt; see the notes after the results.", "values": {"log_moment_slope_with_log_volume": 1.25, "hydrostatic_bulk_modulus_GPa": 35.5}, "structure": {"cell": {"a": 4.844, "c": 18.458}, "sites": [["Sr", "4e", 0, 0, 0.1771], ["La", "4c", 0, 0.5, 0], ["Bi", "4e", 0, 0, 0.3641]], "relaxed_in": "r²SCAN+rVV10", "starting_structure": "a calculated one, made by putting other elements into a structure from the Materials Project or the Crystallography Open Database and relaxing it with the learned potential PET-OMat"}, "ground_state": {"method": "r²SCAN+rVV10", "program": "dft", "energy_above_hull_meV_per_atom": 12, "magnetic_order": "ferromagnetic", "kind_of_order_is_decided_in_this_method": false}, "notes_on_the_results": {"notes": ["With 2% less and more volume (steps of 0.02 in ln V), and the shape and atoms relaxed, in the same magnetic order, the pressure changes by +0.74 and −0.68 GPa, which is a bulk modulus of 35.5 GPa. Each 1% of volume changes a by 0.39% and c by 0.21%.", "The integral of the spin density's size, which is 0.23 μB per atom, changes by −2.42% when squeezed and by +2.57% when stretched, so d ln m/d ln V is 1.25. The net moment changes by −0.013 and +0.012 μB per formula unit.", "The remaining notes are on the crystal's structure and ground state.", "The magnetic order is undecided, since the lowest states are too close to rank with confidence. DFT often gives a metal weak moments that the real one lacks, so this one's may not be real."]}, "run_times": {"this_property": ["r²SCAN+rVV10 relaxation in a fixed cell, 5 runs (6 atoms, 400 k-points, spin-polarised): from 11 s (1 step) to 32 s (2 steps) on 16 vCPUs, summing to 1.7 min."]}}